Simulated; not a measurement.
{"formula": "Hf2AlSi", "space_group": "P2_1/m", "property": "plasma frequency and Fermi velocity", "method": {"name": "r²SCAN", "program": "The DFT code and BoltzTraP2 26.3.1", "known_error": "In our tests on 28 metals, its plasma frequencies missed the measured ones by 13% in the median and were mostly too high, most of all in the magnets Fe and FeSn, at 1.7 and 2.6 times the measured."}, "notes": ["BoltzTraP2 interpolated the bands from 1045 irreducible k-points. The sums over the Fermi surface are at 300 K, without spin–orbit coupling. The plasma frequency is Drude's, unscreened. All electrons are taken to have one mean free path λ, which isn't calculated. Correlations that make electrons heavier are left out."], "values": {"plasma_frequency_eV": 3.82, "rms_fermi_velocity_1e5_m_per_s": 4.65, "resistivity_times_mean_free_path_1e-16_ohm_m2": 16.7, "lowest_plasma_frequency_eV": 3.02, "highest_plasma_frequency_eV": 4.84, "resistivity_times_mean_free_path_along_best_axis_1e-16_ohm_m2": 10.5, "resistivity_times_mean_free_path_along_worst_axis_1e-16_ohm_m2": 26.1}, "structure": {"cell": {"a": 5.372, "b": 3.78, "c": 7.57, "beta": 110.5}, "sites": [["Hf", "2e", 0.2037, 0.25, 0.4207], ["Hf", "2e", 0.7308, 0.25, 0.9318], ["Al", "2e", 0.6243, 0.25, 0.2885], ["Si", "2e", 0.1386, 0.25, 0.7919]], "relaxed_in": "r²SCAN", "starting_structure": "a calculated one from the Alexandria database"}, "ground_state": {"method": "r²SCAN", "program": "dft", "energy_above_hull_meV_per_atom": 52, "magnetic_order": "none"}, "notes_on_the_results": {"notes": ["The plasma frequency is 4.84 eV along b, 3.36 at 9° from the normal to the bc plane and 3.02 at 9° from c, with a root mean square of 3.82. On their own k-mesh, these sums have 0.46 states per eV and atom at the Fermi level.", "The resistivity times λ is 10.5 × 10⁻¹⁶ Ω m² along b, 21.5 at 9° from a and 26.1 at 9° from the normal to the ab plane, with a harmonic mean of 16.7."]}, "run_times": {"this_property": ["r²SCAN single point with band energies, 5 runs (8 atoms, 324 k-points): from 11 s (bands at 158 k-points) to 35 s (bands at 1,045 k-points) on 16 vCPUs (Intel Xeon), summing to 1.8 min.", "BoltzTraP2, band interpolation and Boltzmann transport, 3 runs (8 atoms, 5 bands): from 4 s (158 irreducible k-points) to 9 s (1,045 irreducible k-points) on 4 vCPUs (AMD EPYC), summing to 18 s.", "Together these used 30 vCPU-minutes."]}}